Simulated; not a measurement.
{"material": "amorphous Ge₁₈Sb₆Te₇₆", "family": "selector and phase-change alloys", "design": {"base": "Te", "second": "Sb", "second_percent": 6, "third": "Ge", "third_percent": 18, "fourth": null, "fourth_percent": 0}, "nominal_atomic_percent": {"Ge": 18.0, "Sb": 6.0, "Te": 76.0}, "method": "One cell of this glass, which learned potentials quenched from the melt and DFT then relaxed. One cell's values scatter about the glass's. The melts were cooled under a load, which was chosen to bring six trial glasses near their measured densities. So fast a quench leaves more disorder than a real glass has, and the composition may really crystallise or unmix. VASP then calculated the cells in r²SCAN+rVV10 at one k-point, without spin. A cell counts as relaxed if no force is over 0.15 eV/Å. A learned potential proposes how the ions follow a strain or a field, and directions in which it slides are pinned. That can leave one cell's modulus a fifth too high. The moduli are Voigt's averages, an upper bound. Neighbours are counted within 0.4 Å of the sum of their covalent radii but not across four-membered rings, and their means are over the atoms. The mean bond length averages each kind of bond's median. The formation energy is from the elements' crystals and molecules, whose runs had their own cutoff and k-meshes, with no correction. The electrons' responses are plain r²SCAN's. The spectrum is of independent electrons on a finer mesh, with the empty bands raised by HSE06's shift. Tauc's line is fitted where α is 100,000 to 400,000 per cm. The index is at 1550 nm, from that spectrum alone. The index leaves out the defects' absorption, below the Tauc gap or under 0.25 eV in r²SCAN. A nearly gapless cell's index can be a fifth from the others'.", "check_against_measurements": {"summary": "Against measurements on chalcogenide films and glasses, this method's mean error, and its root-mean-square error in a change, were: density 3% low and 4% (32 cases, and 1 with no value); Young's modulus 14% low and 20% (32 cases); index 7% high and 11% (18 cases); dielectric constant κ 4% high and 24% (8 cases, and 2 with no value); Tauc gap 22% low and 29% (27 cases). Over amorphous materials of all sorts, they were 1% high and 2% for 50 bond lengths, and 1% high and 13% for 53 coordination numbers. Between like materials the Tauc gap did no better than predicting no change. There were too few cases to judge dielectric constant κ. No formation energy or thermal conductivity was compared.", "properties": {"density": {"bar": "met", "least_change_taken_as_resolved": "10%"}, "Young's modulus": {"bar": "missed, with an error in a change of 20%, against a bar of 13% and 44% for predicting no change", "least_change_taken_as_resolved": "22%"}, "refractive index": {"bar": "missed, with an error in a change of 11%, against a bar of 3.5% and 22% for predicting no change", "least_change_taken_as_resolved": "13%"}, "mean bond length": {"bar": "missed, with an error in a change of 2.7% among films, against a bar of 2% and 22% for predicting no change", "least_change_taken_as_resolved": "4%"}, "mean coordination number": {"bar": "missed, with an error in a change of 13% (15% among films), against a bar of 10% and 69% for predicting no change", "least_change_taken_as_resolved": "17%"}}, "failed": {"Tauc gap, between like materials": "an error in a change of 29%, against a bar of 9% and 24% for predicting no change"}}, "atoms_in_the_cell": {"Ge": 18, "Sb": 6, "Te": 76}, "density_g_per_cm3": 5.472, "youngs_modulus_gpa": 18.932, "mean_coordination": 2.56, "mean_bond_length_angstrom": 2.744, "formation_energy_ev_per_atom": 0.061, "refractive_index": 4.568, "tauc_gap_ev": 0.672, "bulk_modulus_gpa": 15.5, "shear_modulus_gpa": 7.302, "electronic_dielectric_constant": 17.391, "hse06_gap_between_levels_at_gamma_ev": 0.968, "failures": [], "structure_from_the_learned_potential": {"cubic_cell_side_angstrom": 15.076, "positions_angstrom": {"Ge": [[10.872, 5.263, 3.623], [6.86, 4.406, 14.225], [14.783, 11.335, 2.239], [14.096, 3.768, 2.605], [5.725, 3.332, 9.977], [2.764, 2.544, 12.498], [7.955, 14.626, 6.842], [2.873, 11.343, 13.207], [2.112, 2.205, 1.246], [6.144, 10.525, 14.849], [13.233, 3.19, 6.071], [5.708, 13.987, 4.37], [7.499, 5.568, 7.648], [13.252, 10.608, 13.812], [11.583, 11.724, 4.431], [14.451, 3.954, 13.864], [6.151, 1.391, 1.345], [10.92, 11.876, 10.058]], "Sb": [[9.035, 1.435, 12.968], [13.632, 7.661, 4.09], [3.679, 0.013, 7.403], [9.466, 8.741, 4.642], [8.1, 8.874, 9.357], [15.06, 14.229, 14.783]], "Te": [[14.179, 10.909, 9.67], [14.046, 12.645, 4.7], [14.519, 7.075, 9.303], [6.935, 4.806, 3.971], [2.166, 2.255, 6.611], [7.454, 10.487, 2.076], [8.404, 11.705, 9.466], [10.226, 13.836, 3.678], [5.5, 9.714, 10.034], [9.453, 8.481, 12.295], [3.304, 13.362, 5.166], [6.41, 1.177, 5.466], [1.69, 13.105, 1.717], [11.698, 9.698, 2.773], [1.816, 9.986, 4.483], [14.858, 4.995, 5.09], [4.328, 2.866, 2.512], [1.194, 4.67, 0.571], [8.728, 5.497, 9.914], [10.549, 15.053, 6.451], [11.816, 9.431, 10.467], [10.697, 10.574, 6.548], [12.888, 2.267, 0.003], [5.046, 4.56, 7.775], [0.58, 1.386, 3.218], [14.665, 1.335, 7.33], [12.496, 6.192, 1.756], [1.926, 5.708, 9.163], [7.203, 8.007, 6.686], [12.896, 6.055, 13.333], [10.528, 9.341, 14.709], [11.499, 1.385, 8.952], [6.976, 12.531, 13.404], [9.466, 4.152, 13.399], [8.745, 6.264, 2.417], [4.393, 13.112, 12.129], [9.424, 11.891, 0.059], [3.496, 4.941, 13.396], [7.447, 12.38, 5.548], [11.957, 2.031, 12.332], [1.618, 13.913, 9.026], [11.33, 6.887, 5.763], [4.87, 11.303, 7.73], [8.507, 2.264, 2.056], [5.192, 6.823, 1.904], [12.854, 12.531, 0.651], [8.153, 2.42, 9.612], [8.761, 4.002, 5.931], [9.762, 0.373, 0.45], [1.599, 7.619, 3.077], [2.645, 7.663, 7.345], [12.677, 12.855, 8.351], [3.4, 6.395, 5.038], [6.15, 1.779, 13.815], [4.059, 1.41, 10.504], [0.491, 12.31, 12.757], [11.29, 13.135, 12.354], [2.729, 9.057, 11.923], [5.354, 9.109, 3.429], [0.35, 2.983, 11.601], [5.839, 5.294, 11.776], [12.71, 5.483, 10.59], [14.531, 9.897, 5.994], [13.439, 14.814, 11.735], [11.423, 3.939, 7.867], [5.951, 13.909, 1.777], [0.222, 7.969, 12.719], [6.601, 8.319, 13.386], [2.163, 11.268, 8.352], [7.329, 14.766, 9.372], [3.909, 7.803, 14.569], [11.721, 2.653, 3.873], [2.761, 0.592, 14.313], [3.564, 10.883, 0.632], [12.972, 15.038, 3.21], [14.968, 9.043, 0.273]]}}, "structure_relaxed_by_dft": {"cubic_cell_side_angstrom": 15.271, "positions_angstrom": {"Ge": [[11.175, 5.295, 3.329], [7.046, 4.401, 14.38], [14.695, 11.53, 2.441], [14.374, 3.85, 2.561], [5.946, 3.225, 10.15], [2.829, 2.439, 12.629], [7.919, 14.948, 6.849], [3.008, 11.516, 13.742], [2.209, 2.271, 1.194], [6.193, 10.683, 15.229], [13.494, 3.322, 5.986], [5.638, 14.377, 4.316], [7.832, 5.501, 7.822], [13.622, 10.706, 14.13], [11.442, 11.746, 4.585], [14.767, 3.865, 13.775], [6.254, 1.487, 1.366], [10.815, 11.773, 10.343]], "Sb": [[9.195, 1.353, 13.207], [13.761, 7.892, 3.856], [3.645, 0.282, 7.47], [9.55, 8.619, 4.603], [7.469, 8.855, 9.822], [15.237, 14.381, 15.078]], "Te": [[14.315, 11.983, 9.925], [13.847, 12.718, 5.016], [0.28, 7.743, 9.929], [7.1, 4.925, 4.017], [2.165, 2.555, 6.626], [7.694, 10.501, 2.101], [8.272, 11.533, 9.786], [10.138, 13.888, 3.702], [4.968, 10.189, 9.837], [10.071, 8.398, 12.236], [3.252, 13.748, 5.237], [6.397, 1.335, 5.432], [1.424, 13.241, 1.952], [11.604, 9.798, 2.805], [1.465, 10.271, 5.087], [15.039, 5.215, 4.99], [4.421, 3.047, 2.456], [1.282, 4.665, 0.322], [9.127, 5.224, 10.052], [10.502, 0.09, 6.389], [12.028, 9.468, 10.593], [10.441, 10.488, 6.611], [13.158, 2.191, 14.994], [5.346, 4.491, 7.936], [0.469, 1.505, 2.994], [14.944, 1.309, 6.915], [12.636, 6.407, 1.482], [2.624, 6.259, 9.484], [7.514, 8.005, 7.052], [13.171, 5.885, 13.107], [10.793, 9.315, 14.76], [11.657, 1.269, 8.793], [7.111, 12.523, 13.622], [9.651, 4.041, 13.718], [8.95, 6.164, 2.305], [4.432, 13.257, 12.523], [9.594, 11.824, 15.191], [3.646, 4.803, 13.526], [7.407, 12.744, 5.444], [12.168, 1.871, 12.409], [1.45, 14.445, 8.979], [11.608, 6.835, 5.536], [4.551, 11.898, 7.486], [8.666, 2.137, 2.139], [5.169, 6.805, 2.109], [12.933, 12.689, 0.66], [8.355, 2.23, 9.777], [8.998, 4.083, 5.933], [9.829, 0.249, 0.518], [1.831, 8.092, 3.471], [3.538, 8.122, 7.686], [12.207, 12.959, 8.43], [3.377, 6.572, 5.325], [6.316, 1.767, 14.017], [4.187, 1.342, 10.65], [0.651, 12.419, 13.131], [11.307, 13.134, 12.607], [2.853, 9.265, 12.341], [5.594, 9.153, 3.529], [0.493, 2.84, 11.57], [6.018, 5.219, 11.904], [13.579, 5.856, 10.381], [14.178, 9.86, 6.201], [13.442, 14.678, 11.692], [11.719, 3.918, 7.907], [5.652, 14.251, 1.713], [0.381, 8.152, 13.202], [6.585, 8.441, 13.811], [1.83, 11.769, 8.344], [7.184, 14.89, 9.332], [4.162, 7.722, 14.876], [11.996, 2.731, 3.75], [2.847, 0.521, 14.547], [3.768, 11.11, 0.94], [12.789, 15.009, 3.432], [15.241, 9.226, 0.554]]}}, "run_times": ["melt and quench on a learned NEP in LAMMPS, and an anneal on PET-MAD-S 1.6, 6 runs (100 atoms): 865 to 1,266 s each on 4 vCPUs (AMD EPYC).", "r²SCAN+rVV10 relaxation in VASP, 6 runs (100 atoms): 814 to 3,491 s each on 16 vCPUs (AMD EPYC, Intel Xeon).", "r²SCAN response to a field in VASP, with no result, 3 runs: 111 to 132 s each on 16 vCPUs (AMD EPYC).", "r²SCAN+rVV10 elastic constants in VASP, 6 runs (100 atoms): 870 to 1,744 s each on 16 vCPUs (AMD EPYC, Intel Xeon).", "HSE06 levels in VASP, 4 runs (100 atoms): 203 to 310 s each on 16 vCPUs (AMD EPYC, Intel Xeon).", "r²SCAN optical spectrum in VASP, 4 runs (100 atoms): 535 to 845 s each on 16 vCPUs (AMD EPYC, Intel Xeon).", "r²SCAN response to a field in VASP (100 atoms): 2,861 s on 16 vCPUs (Intel Xeon).", "r²SCAN+rVV10 force constants in VASP (100 atoms): 859 s on 16 vCPUs (AMD EPYC)."]}